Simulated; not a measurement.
{"formula": "LaTiO2N", "space_group": "I2_12_12_1", "property": "second-order optical susceptibility", "method": {"name": "r²SCAN perturbation theory to third order, for the electrons at low frequency with the ions held", "program": "The DFT code, with our own scripts for the figures over directions", "known_error": "In our tests on 17 crystals with gaps over 1.5 eV in r²SCAN, a main entry was typically 15% from the one measured with infrared light and at worst 3 times it, in NaNO₂, and small entries were far rougher."}, "notes": ["The response has local fields but no excitons, and keeps r²SCAN's own gap, which is about 1.6 eV on its k-mesh, though a mesh can miss the band edges.", "d is half of χ⁽²⁾, in Voigt's notation with x, y and z along a, b and c. Symmetry, and Kleinman's at low frequency, gives the entries that aren't listed, and all change sign in the inverted crystal.", "A powder's d is Kurtz and Perry's root mean square over orientations, which ignores phase matching. The largest d is a size, without its sign.", "The remaining notes are on the crystal's structure and ground state.", "The gap in r²SCAN is typically 20 to 30% too narrow, by our tests."], "caution": "Some of these results are doubtful; see the notes after them.", "structure": {"cell": {"a": 5.614, "b": 5.629, "c": 7.778}, "sites": [["La", "4b", 0.25, 0.0072, 0], ["Ti", "4a", 0.7302, 0, 0.25], ["O", "4b", 0.25, 0.5727, 0], ["O", "4c", 0, 0.25, 0.2062], ["N", "4c", 0, 0.25, 0.7849]], "relaxed_in": "r²SCAN", "starting_structure": "a calculated one from the Materials Project"}, "values": {"powder_d_pm_per_V": 7.75, "largest_d_with_pump_and_harmonic_polarised_alike_pm_per_V": 10.6, "light_polarised_for_that_d": "at θ = 55° from z and φ = 45° from x", "d_pm_per_V": {"d14": 9.17}, "refractive_indices_for_light_polarised": {"along a": 2.704, "along b": 3.028, "along c": 2.579}, "miller_ratio_pm_per_V": 0.026}, "ground_state": {"method": "r²SCAN", "program": "dft", "energy_above_hull_meV_per_atom": 0, "magnetic_order": "none"}, "notes_on_the_results": {"notes": ["Miller's ratio is the powder's d over the cube of the mean linear susceptibility. The run bounds its own numerical error at 0.01 pm/V in an entry of d.", "A vibration at Γ is imaginary, at 65i cm⁻¹, so in r²SCAN the crystal would distort, unless zero-point motion or heat holds it. The values are for the structure as it stands."]}, "run_times": {"this_property": ["r²SCAN DFPT Raman tensors and χ⁽²⁾ with their ground state (10 atoms, 4×4×4 k-mesh, 6×6×6 k-mesh for the density and further k-points of its own for the field's response): 2.5 min on 16 vCPUs (AMD EPYC)."]}}